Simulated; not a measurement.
{"formula": "Cs3Ho2TmSe6", "space_group": "C2/m", "property": "relaxed structure and formation energy", "method": {"name": "r²SCAN+rVV10", "program": "our DFT code"}, "notes": ["A learned potential took the relaxation's first steps, and DFT finished it. No distortion of lower symmetry was looked for, except any that an order of spins or orbitals brings, so the crystal may be unstable against one.", "The hull is built from a list of measured and predicted phases of these elements, in the same method. Most of those were relaxed by a learned potential and then loosely by DFT, which in a few left the potential's cell as it was.", "A label such as Cs1 counts that element's sites, in the structure's order.", "The formation energy is relative to bcc Cs, hcp Ho (taken without spin, though weak 5d moments would lower that metal by about 20 meV per atom in r²SCAN with 4f frozen), hcp Tm (taken without spin, though weak 5d moments would lower that metal by about 25 meV per atom in r²SCAN with 4f frozen) and trigonal Se.", "Our list of phases has no other structure of this formula, so none was compared.", "Ho and Tm are calculated as trivalent, with their 4f electrons held in the core, so those moments and levels are left out. Their PAW files are pslibrary's, regenerated with an added f projector that was set by agreement with VASP.", "Holding 4f in the core leaves false steps in formation energy from one lanthanide to the next. The energy above the hull mostly cancels these steps. A frozen 4f shell overstates the lanthanides' contraction. In our r²SCAN tests against measured cells, insulators' volumes were typically 2% too large with Pr or Nd and 1 to 2% too small with Dy to Tm, against 0.5% too large with Y, La or Lu. Tm's empty 4f level may really lie below the conduction band, and narrow the gap.", "The gap in r²SCAN+rVV10 is usually too narrow, unless a real 4f level lies inside it."], "structure": {"cell": {"a": 7.224, "b": 12.515, "c": 8.646, "beta": 106.17}, "sites": [["Cs", "2a", 0, 0, 0], ["Cs", "4g", 0, 0.3327, 0], ["Ho", "4h", 0, 0.1666, 0.5], ["Tm", "2d", 0, 0.5, 0.5], ["Se", "4i", 0.2306, 0, 0.6855], ["Se", "8j", 0.2274, 0.3344, 0.6852]], "relaxed_in": "r²SCAN+rVV10", "before_relaxation": {"source": "a calculated one from the Alexandria database", "space_group": "C2/m", "cell": {"a": 7.343, "b": 12.718, "c": 8.716, "beta": 106.31}, "sites": [["Cs", "2a", 0, 0, 0], ["Cs", "4g", 0, 0.3327, 0], ["Ho", "4h", 0, 0.1666, 0.5], ["Tm", "2d", 0, 0.5, 0.5], ["Se", "4i", 0.2302, 0, 0.6844], ["Se", "8j", 0.227, 0.3343, 0.6841]]}}, "values": {"formation_energy_eV_per_atom": -2.036, "energy_above_hull_meV_per_atom": 2, "band_gap_eV": 2.09, "gap_is_direct": false, "least_direct_gap_eV": 2.55, "density_g_per_cm3": 6.07, "volume_Å3_per_atom": 31.28, "magnetic_order_without_4f_moments": "none", "dimensions_of_bonding": 3, "is_polar": false, "nearest_neighbours_Å": {"Tm–Se": 2.84, "Ho–Se": 2.86, "Cs–Se": 3.55}, "neighbours": {"Cs1": "6 Se (4 at 3.55 and 2 at 3.56 Å)", "Cs2": "6 Se (4 at 3.55 and 2 at 3.56 Å)", "Ho": "6 Se at 2.86 Å [HoSe₆ octahedron, angles 86 to 94°]", "Tm": "6 Se (4 at 2.84 and 2 at 2.85 Å) [TmSe₆ octahedron, angles 86 to 94°]", "Se1": "1 Tm at 2.85 Å, 2 Ho at 2.86 Å and 3 Cs (2 at 3.55 and 1 at 3.56 Å)", "Se2": "1 Tm at 2.84 Å, 2 Ho at 2.86 Å and 3 Cs (2 at 3.55 and 1 at 3.56 Å)"}, "lowest_mixture_of_other_formulas": [{"formula": "CsHoSe2", "space_group": "P6_3/mmc", "share_of_atoms": 0.667, "formation_energy_eV_per_atom": -2.042, "structure_is_by_analogy": true}, {"formula": "CsTmSe2", "space_group": "R-3m", "share_of_atoms": 0.333, "formation_energy_eV_per_atom": -2.029, "structure_is_by_analogy": true}], "energy_above_that_mixture_meV_per_atom": 2}, "notes_on_the_results": {"notes": ["Through its 6 Se, Ho shares edges with 3 Ho and 3 Tm. Through its 6 Se, Tm shares edges with 6 Ho. That count leaves out Cs.", "No moments survive from a start with parallel spins.", "The band gap is indirect, from Γ to the zone-boundary point k = (0, 1, 0). The least direct gap lies at a point near k = (0.51, 0.3, −0.45). Here k is in the reciprocal axes of the conventional cell."], "on_the_method": {"known_error": "On compounds with a large volume per atom in our tests, it missed measured formation enthalpies by 0.06 eV per atom and volumes by 1.7% on average. Its competing phases and elements may have used any of our builds. Put on one zero, their energies agreed within 0.13 meV per atom in nine of ten, but about one magnetic run in fifty ended in another state."}}, "run_times": {"relaxation_and_ground_state": ["The learned potential PET-OMat, first guess at the structure, which DFT may not use (12 atoms): 10 s on 4 vCPUs (AMD EPYC).", "Our DFT code, r²SCAN+rVV10 single point (12 atoms, 24 k-points, spin-polarised): 29 s on 4 vCPUs (Intel Xeon).", "Our DFT code, r²SCAN+rVV10 single point (12 atoms, 100 k-points): 19 s on 16 vCPUs (Intel Xeon).", "Our DFT code, r²SCAN+rVV10 relaxation (12 atoms, 24 k-points, 5 steps): 15 s on 16 vCPUs (Intel Xeon).", "Our DFT code, r²SCAN+rVV10 single point with band energies, 3 runs (12 atoms, 30 k-points): from 16 s (bands at 52 k-points) to 17 s (bands at 68 k-points) on 16 vCPUs (Intel Xeon), summing to 50 s.", "Together these used 25 vCPU-minutes."]}}